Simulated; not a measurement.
{"formula": "Sb4Se3S3", "space_group": "P2_1/m", "property": "dielectric response", "method": {"name": "r²SCAN perturbation theory for the field, and r²SCAN+rVV10 finite displacements for the vibrations, at 0 K", "program": "dft", "known_error": "In our tests against measurements, in r²SCAN, electronic permittivities of main-group and closed-shell compounds were typically 4% too high (65 crystals), and static ones over 40 were from 6 to 130% too high, the largest worst (8, mostly measured at room temperature)."}, "notes": ["In our tests on crystals that have gaps under 1.5 eV and no Pb or Bi, the electronic permittivity was up to 40% off.", "The indices and the reflectance, at normal incidence, hold well below the gap and above the vibrations, and the polarisability is by Clausius and Mossotti's relation. A single permittivity is a mean over directions, and the single index and the reflectance follow from the mean electronic permittivity. The principal indices are listed lowest first, and the birefringence is their spread.", "Tensors have x along a and y in the plane of a and b, and a Born tensor is that of the atom at its site's listed position, with a row for each direction of the field. An element's sites are numbered in the structure's order.", "The listed frequencies are harmonic, at Γ and transverse, with each degenerate set given once. Stability away from Γ wasn't calculated.", "The values leave out spin–orbit coupling.", "The remaining notes are on the crystal's structure and ground state.", "Without spin–orbit coupling, a narrow gap in r²SCAN+rVV10 of a compound of Sb, Te, Hg or Tl can be too wide as well as too narrow."], "caution": "Some of these results are doubtful; see the notes after them.", "values": {"static_permittivity": 61.8, "electronic_permittivity": 12.3, "ionic_permittivity": 49.4, "refractive_index": 3.51, "principal_refractive_indices": [2.935, 3.715, 3.824], "birefringence": 0.889, "reflectance_below_the_gap": 0.31, "electronic_polarisability_Å3_per_formula_unit": 49.9, "static_permittivity_tensor": [[91.1, 0, -2.0], [0, 82.6, 0], [-2.0, 0, 11.7]], "electronic_permittivity_tensor": [[13.8, 0, -0.27], [0, 14.6, 0], [-0.27, 0, 8.63]], "born_charges_e": [{"site": "Sb1", "mean": 4.38, "tensor": [[4.01, 0, -1.1], [0, 6.6, 0], [-0.42, 0, 2.52]]}, {"site": "Sb2", "mean": 4.43, "tensor": [[3.77, 0, 0.75], [0, 6.71, 0], [0.23, 0, 2.79]]}, {"site": "Sb3", "mean": 4.37, "tensor": [[6.42, 0, 1.52], [0, 4.88, 0], [0.07, 0, 1.8]]}, {"site": "Sb4", "mean": 4.5, "tensor": [[6.24, 0, -1.65], [0, 5.25, 0], [-0.3, 0, 1.99]]}, {"site": "Se1", "mean": -2.89, "tensor": [[-3.55, 0, 0.18], [0, -3.92, 0], [0.22, 0, -1.19]]}, {"site": "Se2", "mean": -2.59, "tensor": [[-2.96, 0, 1.01], [0, -3.43, 0], [0.04, 0, -1.37]]}, {"site": "Se3", "mean": -2.58, "tensor": [[-3.03, 0, -0.98], [0, -3.43, 0], [0.01, 0, -1.28]]}, {"site": "S1", "mean": -3.17, "tensor": [[-3.75, 0, -0.1], [0, -4.56, 0], [-0.11, 0, -1.22]]}, {"site": "S2", "mean": -3.26, "tensor": [[-3.72, 0, 1.27], [0, -4.12, 0], [0.91, 0, -1.94]]}, {"site": "S3", "mean": -3.18, "tensor": [[-3.45, 0, -0.91], [0, -3.98, 0], [-0.65, 0, -2.11]]}], "infrared_active_frequencies_cm-1": [19, 31, 38, 50, 51, 54, 58, 66, 71, 94, 97, 101, 122, 152, 161, 164, 172, 174, 175, 182, 206, 217, 217, 229, 296, 319, 323], "permittivity_that_each_adds": [0.01, 0.12, 9.34, 1.67, 3.51, 0.31, 0.26, 1.81, 10.7, 14.0, 0.09, 1.83, 1.26, 0.59, 0.63, 1.69, 0.06, 0.06, 0.05, 0.2, 0.39, 0.27, 0.39, 0.02, 0.07, 0.15, 0.0], "other_optical_frequencies_cm-1": [41, 42, 44, 46, 54, 58, 65, 78, 90, 101, 105, 115, 119, 129, 132, 150, 160, 163, 166, 185, 186, 192, 193, 211, 219, 223, 229, 286, 311, 314], "highest_polar_longitudinal_frequency_cm-1": 328}, "structure": {"cell": {"a": 11.366, "b": 3.913, "c": 11.876, "beta": 91}, "sites": [["Sb", "2e", 0.0246, 0.25, 0.3555], ["Sb", "2e", 0.4655, 0.25, 0.858], ["Sb", "2e", 0.6762, 0.25, 0.5312], ["Sb", "2e", 0.8296, 0.25, 0.0269], ["Se", "2e", 0.443, 0.25, 0.3698], ["Se", "2e", 0.697, 0.25, 0.2094], ["Se", "2e", 0.817, 0.25, 0.7128], ["S", "2e", 0.0586, 0.25, 0.8836], ["S", "2e", 0.1237, 0.25, 0.5415], ["S", "2e", 0.3784, 0.25, 0.0462]], "relaxed_in": "r²SCAN+rVV10", "starting_structure": "an ordered model of a disordered alloy, made by putting other elements into a structure from the Materials Project or the Crystallography Open Database and relaxing it with the learned potential PET-OMat"}, "ground_state": {"method": "r²SCAN+rVV10", "program": "dft", "energy_above_hull_meV_per_atom": 1, "magnetic_order": "none"}, "notes_on_the_results": {"notes": ["The least direct gap is only 1.28 eV in r²SCAN, whose gaps are usually too narrow, so the electronic permittivity and the figures that follow from it may be too large. In our tests r²SCAN's ε∞ was 7% above measurement in GaAs, but 29% in Cu₂O, whose band edge has d states.", "Of the 49.4 that the ions add to the mean permittivity, 14.0 comes from the vibration at 94 cm⁻¹ (kinetic energy 46% Se, 33% Sb and 21% S), 10.7 from that at 71 cm⁻¹ (67% Sb, 18% Se and 15% S) and 9.34 from that at 38 cm⁻¹ (63% Sb, 22% Se and 15% S). The lowest vibration that adds 0.1 or more is at 31 cm⁻¹ (60% Sb, 29% Se and 11% S), and adds 0.12. The polar vibrations' mean frequency, weighted by what each adds and taken over inverse squares, is 61 cm⁻¹.", "The lowest optical vibration's kinetic energy is 67% Sb, 23% Se and 10% S, and the highest one's 77% S and 21% Sb.", "The lowest frequency is too near zero to tell whether the crystal would distort, since for such a vibration a real one under 20 cm⁻¹ can't be told from an imaginary one.", "The structure's symmetry forbids piezoelectricity."]}, "run_times": {"this_property": ["r²SCAN+rVV10 finite-difference Γ-point phonons with their ground state, 2 runs (20 atoms): 5.5 min (48 k-points) and 16 min (162 k-points) on 16 vCPUs (AMD EPYC).", "r²SCAN DFPT permittivity and Born charges with their ground state (20 atoms, 48 k-points, 48-point k-mesh for the density and further k-points of its own for the field's response): 2.4 min on 16 vCPUs (AMD EPYC).", "Together these used 6.5 vCPU-hours."]}}